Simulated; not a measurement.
{"material": "amorphous SiO₂/largely crystalline HfO₂ with an oxide layer of 50% Ba and 50% Ta", "family": "dipole layers between amorphous silica and largely crystalline hafnia", "design": {"dopant": "Ta", "codopant": "Ba", "share": 50}, "added_cations_1e14_per_cm2": {"Ba": 3.63, "Ta": 3.63}, "method": "Learned potentials made this structure. NEP89 quenched the two films, and PET-MAD relaxed them, and then, with every mass set to 25 u, melted the middle of the stack at 5000 K, held it at 3200 K for 4.5 ps, cooled it to 1400 K in 9 ps and then to 100 K, and relaxed it. r²SCAN at 500 eV (PAW, Γ point, dipole correction) then relaxed it for up to 12 steps, towards 0.12 eV/Å. Atoms tagged 0 stayed where the potentials put them, and those tagged 2 moved as one body. The undoped stacks' and crystalline oxides' values were calculated beforehand in the DFT code, with the same PAW files. A threshold shift is the vacuum step of a blank, which is the same stack with a layer of HfO₂, less this stack's.", "check_against_measurements": "This method missed its check: for six elements, differences between mean shifts were 0.32 V off, where 0.25 was allowed and predicting no change gives 0.44. That supports a large change's direction, and not its size. The other quantities are unchecked. No measured shift was compared for Ba.", "limits": "There is no silicon channel, gate metal or fixed charge, and the layer was put at the interface by hand. The potentials have no explicit long-range electrostatics. PET-MAD's energies favour large dipoles more than r²SCAN's do, so it probably exaggerates differences between layers. The slab's free faces can set its gap. The melt's height is fixed by an assumed volume for each oxide, which the added thickness mostly repeats.", "note": "This is one small glass. Its step scatters from glass to glass by 0.6 to 1.2 V, depending on the layer, so only the mean of many is a prediction. A state's shares are as the DFT code divides it among the atoms, and another division would give other shares.", "zero_of_the_shifts": "The blank only adds HfO₂ to HfO₂, which should shift nothing, yet its vacuum step lies 0.26 ± 0.05 V from that of the stack with no layer, for an unknown cause. So the zero of these shifts is unsure by about that much, and those from the blank were mostly more negative than the measured ones.", "threshold_shift_of_all_cells_V": {"mean": -0.731, "standard_error": 0.082, "cells": 128, "mean_from_the_stack_with_no_layer": -0.466}, "r2SCAN": {"vacuum_step_hafnia_less_silica_eV": 0.178, "slab_gap_eV": 3.519, "highest_filled_state_shares": {"Si": 0.01, "O": 0.97, "Hf": 0.01, "Ba": 0.0, "Ta": 0.01}, "lowest_empty_state_shares": {"Si": 0.01, "O": 0.38, "Hf": 0.19, "Ba": 0.01, "Ta": 0.41}, "threshold_shift_V": -0.575, "largest_force_left_eV_per_angstrom": 0.08, "dopants": {"Ba": {"effective_coordination_number": 6.81, "oxygen_bond_angstrom": 2.753, "share_of_its_oxygens_on_Si": 0.36, "share_of_its_oxygens_on_Hf": 0.56}, "Ta": {"effective_coordination_number": 4.84, "oxygen_bond_angstrom": 1.93, "share_of_its_oxygens_on_Si": 0.35, "share_of_its_oxygens_on_Hf": 0.55}}, "Si_O_Si_bridges": 43, "oxygens_on_one_Si": 10, "O_O_bonds": 0}, "structure_from_the_learned_potentials": {"cell_angstrom": [10.5, 10.5, 31.0], "elements": "Si O O Si Si Si Si O O Si Si O Si O O O O O O Si O O Si O O O O Si O Si O Si O O O O O O Si O O O Si O Si O Si Si O Si O Si Si O O Si O O O O O O O Si O Si O O O O O O O O O O Hf O O O O O O Hf Hf O Hf Hf Hf Hf O Hf O O Hf Hf Hf O O O O O O Hf Hf O O O O O O O Hf O O Hf O O O O O Hf O Hf O O O O O O O Hf O Hf O Hf Hf O O O Hf O Hf Hf O O Ba O O Ba Ta O O O O Ta Ta O O Ba O O Ta Ba O O", "tags": "1110011111001010100011011001101010001010101110000111001010011011011101011112112112111111121112112111212211211121221112212111221212211211211122111111111111111111111111", "positions_angstrom": [[1.244, 1.241, 14.349], [3.866, 4.133, 10.941], [5.498, 8.278, 11.904], [3.596, 3.694, 6.777], [5.059, 10.08, 8.597], [8.901, 4.438, 11.862], [0.262, 6.16, 14.806], [9.249, 0.14, 12.436], [10.462, 2.049, 13.78], [9.488, 7.421, 12.362], [6.963, 6.134, 8.365], [6.933, 4.547, 8.655], [10.305, 10.112, 11.361], [4.485, 0.013, 5.387], [3.566, 5.924, 12.834], [4.47, 0.942, 7.901], [1.385, 0.114, 11.61], [0.477, 1.61, 8.044], [4.698, 9.013, 7.449], [1.615, 8.083, 7.236], [1.829, 5.824, 10.941], [10.251, 5.832, 9.48], [4.222, 6.594, 6.73], [10.418, 4.009, 11.42], [7.875, 3.662, 10.916], [10.227, 4.294, 7.386], [6.672, 10.283, 8.764], [5.267, 9.862, 11.613], [6.859, 4.2, 16.46], [5.058, 1.201, 6.384], [9.407, 6.561, 15.544], [3.952, 9.093, 5.986], [9.962, 0.045, 9.852], [4.401, 7.62, 5.449], [2.312, 8.982, 6.027], [0.42, 6.954, 7.164], [0.224, 6.957, 13.365], [8.428, 6.353, 7.662], [4.151, 3.019, 9.82], [5.656, 6.439, 7.472], [10.307, 8.464, 11.408], [4.059, 3.789, 8.325], [2.741, 0.998, 11.871], [3.228, 1.8, 10.529], [7.139, 3.224, 9.554], [4.502, 2.638, 5.933], [7.608, 0.792, 7.865], [0.862, 3.185, 7.861], [8.03, 2.126, 8.736], [5.771, 6.941, 11.008], [1.286, 10.186, 14.554], [0.726, 4.846, 10.305], [9.959, 5.845, 7.903], [2.048, 3.235, 6.761], [6.54, 0.13, 12.162], [10.395, 0.1, 8.298], [6.811, 7.004, 9.757], [1.39, 3.783, 9.288], [3.802, 5.15, 6.129], [3.906, 10.434, 12.363], [2.461, 1.778, 13.319], [8.996, 0.065, 7.436], [8.686, 3.969, 13.404], [3.391, 5.618, 11.251], [0.916, 9.347, 8.037], [9.873, 3.425, 14.359], [5.702, 2.552, 9.913], [4.613, 9.819, 10.095], [6.688, 1.162, 6.549], [8.904, 6.046, 11.723], [2.917, 7.122, 7.645], [4.284, 6.641, 10.378], [6.178, 6.118, 22.655], [1.35, 3.752, 21.007], [1.176, 9.006, 21.025], [6.782, 0.308, 25.613], [7.767, 7.763, 15.136], [2.327, 9.03, 18.761], [8.712, 6.085, 23.973], [0.638, 6.398, 20.382], [8.907, 5.176, 21.118], [9.976, 4.044, 23.232], [3.54, 5.59, 20.544], [8.916, 0.398, 19.237], [2.321, 7.595, 20.201], [0.701, 3.799, 18.066], [5.055, 2.604, 19.335], [8.111, 3.741, 19.976], [0.15, 2.4, 22.159], [5.309, 5.885, 24.483], [6.355, 8.453, 21.84], [5.62, 2.424, 22.693], [4.67, 8.444, 19.89], [3.622, 9.476, 24.441], [5.6, 9.993, 20.855], [10.356, 5.921, 22.543], [7.648, 7.663, 23.267], [4.114, 2.804, 21.282], [7.43, 1.415, 14.793], [6.433, 9.289, 14.651], [6.694, 4.886, 25.457], [3.468, 7.649, 22.018], [0.414, 7.586, 23.737], [5.542, 9.927, 24.423], [5.322, 6.82, 20.921], [6.31, 4.299, 19.162], [7.456, 2.751, 23.523], [9.171, 7.694, 21.797], [4.913, 6.48, 17.674], [1.414, 0.984, 21.494], [2.034, 2.548, 23.358], [5.415, 3.573, 13.881], [2.786, 0.62, 23.186], [6.107, 7.956, 24.593], [9.408, 8.95, 19.246], [9.013, 6.963, 19.816], [5.854, 1.83, 17.523], [6.427, 0.34, 22.806], [4.668, 4.172, 23.46], [2.243, 6.373, 18.261], [3.555, 6.616, 24.985], [2.901, 4.092, 22.413], [7.42, 7.643, 17.105], [2.334, 0.142, 19.919], [8.59, 9.342, 23.884], [9.934, 0.876, 23.328], [6.59, 2.474, 20.828], [8.946, 2.472, 25.562], [7.035, 10.486, 19.53], [1.882, 5.711, 22.95], [4.502, 1.362, 24.009], [2.07, 4.624, 19.319], [9.298, 1.953, 20.701], [8.224, 1.001, 24.444], [3.775, 10.434, 21.636], [10.32, 9.318, 22.675], [8.348, 4.128, 24.658], [6.966, 6.85, 19.766], [4.226, 0.706, 19.329], [0.852, 1.028, 18.685], [2.505, 7.744, 23.741], [1.5, 9.675, 23.489], [7.514, 2.393, 16.557], [6.841, 5.775, 17.701], [0.5, 4.579, 14.511], [3.475, 3.499, 18.478], [2.572, 8.336, 13.416], [1.532, 6.743, 15.596], [3.892, 5.307, 15.362], [3.982, 2.774, 15.774], [5.237, 5.333, 13.772], [8.933, 9.507, 15.045], [8.696, 2.628, 18.356], [9.219, 0.65, 17.246], [8.702, 5.393, 18.566], [7.777, 10.367, 13.774], [0.093, 2.221, 17.363], [3.588, 8.282, 15.987], [9.438, 3.08, 15.892], [0.376, 9.005, 16.765], [6.108, 5.769, 12.07], [6.388, 6.321, 14.849], [3.342, 6.603, 16.635], [5.461, 9.411, 17.387], [8.222, 8.092, 13.058], [1.393, 1.877, 15.918]]}, "structure_after_r2SCAN": {"cell_angstrom": [10.5, 10.5, 31.0], "elements": "Si O O Si Si Si Si O O Si Si O Si O O O O O O Si O O Si O O O O Si O Si O Si O O O O O O Si O O O Si O Si O Si Si O Si O Si Si O O Si O O O O O O O Si O Si O O O O O O O O O O Hf O O O O O O Hf Hf O Hf Hf Hf Hf O Hf O O Hf Hf Hf O O O O O O Hf Hf O O O O O O O Hf O O Hf O O O O O Hf O Hf O O O O O O O Hf O Hf O Hf Hf O O O Hf O Hf Hf O O Ba O O Ba Ta O O O O Ta Ta O O Ba O O Ta Ba O O", "tags": "1110011111001010100011011001101010001010101110000111001010011011011101011112112112111111121112112111212211211121221112212111221212211211211122111111111111111111111111", "positions_angstrom": [[1.299, 1.342, 14.326], [3.906, 4.183, 10.929], [5.563, 8.33, 11.885], [3.596, 3.694, 6.777], [5.059, 10.08, 8.597], [8.949, 4.506, 11.846], [0.345, 6.257, 14.771], [9.324, 0.213, 12.426], [10.52, 2.148, 13.749], [9.552, 7.476, 12.326], [6.963, 6.134, 8.365], [6.933, 4.547, 8.655], [10.361, 10.16, 11.349], [4.485, 0.013, 5.387], [3.618, 5.998, 12.802], [4.47, 0.942, 7.901], [1.441, 0.15, 11.578], [0.477, 1.61, 8.044], [4.698, 9.013, 7.449], [1.615, 8.083, 7.236], [1.882, 5.871, 10.88], [10.27, 5.841, 9.472], [4.222, 6.594, 6.73], [10.476, 4.077, 11.444], [7.948, 3.696, 10.895], [10.227, 4.294, 7.386], [6.672, 10.283, 8.764], [5.318, 9.915, 11.602], [6.962, 4.345, 16.459], [5.058, 1.201, 6.384], [9.487, 6.671, 15.496], [3.952, 9.093, 5.986], [9.976, 0.084, 9.85], [4.401, 7.62, 5.449], [2.312, 8.982, 6.027], [0.42, 6.954, 7.164], [0.299, 7.01, 13.308], [8.428, 6.353, 7.662], [4.182, 3.052, 9.825], [5.656, 6.439, 7.472], [10.365, 8.518, 11.368], [4.059, 3.789, 8.325], [2.784, 1.046, 11.857], [3.257, 1.84, 10.51], [7.168, 3.236, 9.565], [4.502, 2.638, 5.933], [7.608, 0.792, 7.865], [0.862, 3.185, 7.861], [8.03, 2.126, 8.736], [5.815, 6.989, 10.992], [1.338, 10.284, 14.528], [0.768, 4.878, 10.295], [9.959, 5.845, 7.903], [2.048, 3.235, 6.761], [6.596, 0.194, 12.124], [10.395, 0.1, 8.298], [6.842, 7.036, 9.732], [1.39, 3.783, 9.288], [3.802, 5.15, 6.129], [3.962, 10.499, 12.355], [2.506, 1.856, 13.28], [8.996, 0.065, 7.436], [8.741, 4.069, 13.398], [3.436, 5.674, 11.226], [0.916, 9.347, 8.037], [9.944, 3.529, 14.333], [5.73, 2.58, 9.936], [4.622, 9.839, 10.099], [6.688, 1.162, 6.549], [8.944, 6.112, 11.683], [2.917, 7.122, 7.645], [4.331, 6.695, 10.35], [6.28, 6.269, 22.621], [1.452, 3.911, 20.978], [1.295, 9.158, 21.001], [6.881, 0.47, 25.584], [7.832, 7.862, 15.09], [2.425, 9.196, 18.727], [8.811, 6.246, 23.943], [0.746, 6.551, 20.333], [8.999, 5.327, 21.095], [10.075, 4.206, 23.202], [3.631, 5.735, 20.519], [9.014, 0.55, 19.222], [2.43, 7.76, 20.167], [0.801, 3.938, 18.026], [5.139, 2.776, 19.332], [8.212, 3.89, 19.959], [0.256, 2.558, 22.138], [5.409, 6.046, 24.453], [6.452, 8.609, 21.811], [5.715, 2.594, 22.676], [4.76, 8.595, 19.864], [3.722, 9.638, 24.411], [5.69, 10.149, 20.836], [10.452, 6.076, 22.526], [7.748, 7.824, 23.237], [4.207, 2.95, 21.261], [7.506, 1.533, 14.779], [6.5, 9.396, 14.619], [6.793, 5.048, 25.427], [3.585, 7.799, 22.0], [0.513, 7.747, 23.707], [5.641, 10.089, 24.393], [5.416, 6.973, 20.904], [6.397, 4.469, 19.16], [7.555, 2.913, 23.494], [9.274, 7.85, 21.77], [5.008, 6.644, 17.629], [1.506, 1.139, 21.464], [2.133, 2.709, 23.328], [5.466, 3.647, 13.88], [2.885, 0.781, 23.156], [6.207, 8.117, 24.563], [9.515, 9.109, 19.229], [9.107, 7.116, 19.799], [5.928, 1.989, 17.503], [6.526, 0.502, 22.776], [4.767, 4.333, 23.43], [2.335, 6.536, 18.217], [3.655, 6.778, 24.955], [3.0, 4.258, 22.388], [7.513, 7.778, 17.06], [2.429, 0.3, 19.892], [8.69, 9.504, 23.854], [10.034, 1.038, 23.298], [6.684, 2.626, 20.804], [9.046, 2.633, 25.533], [7.136, 10.637, 19.51], [1.982, 5.872, 22.921], [4.602, 1.524, 23.98], [2.144, 4.795, 19.294], [9.394, 2.129, 20.675], [8.323, 1.162, 24.414], [3.866, 10.586, 21.603], [10.423, 9.475, 22.659], [8.447, 4.289, 24.628], [7.066, 7.011, 19.739], [4.321, 0.873, 19.308], [0.93, 1.176, 18.665], [2.605, 7.905, 23.711], [1.6, 9.836, 23.459], [7.596, 2.531, 16.553], [6.937, 5.919, 17.695], [0.581, 4.674, 14.483], [3.566, 3.676, 18.459], [2.624, 8.413, 13.41], [1.619, 6.86, 15.54], [3.971, 5.418, 15.347], [4.042, 2.866, 15.795], [5.289, 5.405, 13.76], [8.997, 9.617, 15.01], [8.8, 2.789, 18.323], [9.288, 0.79, 17.229], [8.799, 5.545, 18.548], [7.842, 10.487, 13.762], [0.173, 2.363, 17.34], [3.676, 8.422, 15.942], [9.514, 3.194, 15.862], [0.425, 9.111, 16.756], [6.154, 5.806, 12.035], [6.465, 6.418, 14.784], [3.435, 6.749, 16.602], [5.545, 9.564, 17.374], [8.299, 8.16, 13.028], [1.461, 1.99, 15.881]]}, "run_times": ["melt and quench of 2 cells with the learned potential PET-MAD, 64 runs (166 atoms): 1,967 to 9,373 s each on 4 vCPUs (AMD EPYC, Intel Xeon).", "r²SCAN relaxation, 128 runs (166 atoms): 128 to 1,095 s each on 16 vCPUs (AMD EPYC, Intel Xeon).", "HSE06 single point, 4 runs (166 atoms): 546 to 1,048 s each on 16 vCPUs (AMD EPYC, Intel Xeon)."]}